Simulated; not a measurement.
{"formula": "Sc6FeAl2", "space_group": "P-62m", "property": "relaxed structure and formation energy", "method": {"name": "r²SCAN", "program": "dft", "known_error": "On magnetic metals in our tests, it missed measured formation enthalpies by 0.08 eV per atom and volumes by 2% on average. Its competing phases and elements may have used any of our builds. Put on one zero, their energies agreed within 0.13 meV per atom in nine of ten, but about one magnetic run in fifty ended in another state."}, "notes": ["A learned potential took the relaxation's first steps, and DFT finished it. No distortion of lower symmetry was looked for, except any that an order of spins or orbitals brings, so the crystal may be unstable against one.", "The hull is built from a list of measured and predicted phases of these elements, in the same method. Most of those were relaxed by a learned potential and then loosely by DFT, which in a few left the potential's cell as it was.", "In our tests the cohesive energies of 22 transition metals missed by 0.4 eV per atom on average, and a compound carries its elements' errors in proportion.", "The states at the Fermi level are averaged over about 0.1 eV.", "A label such as Sc1 counts that element's sites, in the structure's order.", "The formation energy is relative to hcp Sc (ferromagnetic in r²SCAN, unlike the real metal; the moments lower that metal by about 40 meV per Sc atom), ferromagnetic bcc Fe and fcc Al.", "Our list of phases has no other structure of this formula, so none was compared.", "r²SCAN puts the magnetic metals Cr, Fe and Co too low in energy beside many of their compounds, so one that has been made can seem unstable, most of all where that element is among its competing phases. In our tests, the formation energies of CoSb, Co₂P, Zr₂Co, HfCo₂, FeGe, FeSi and Cr₃Si lay about 0.1 to 0.2 eV per atom above measured ones, but those of Pt's alloys with Cr or Fe (CrPt₃, FePt, FePt₃ and Fe₃Pt) lay about as far below.", "r²SCAN can give a metal moments that are too large, or that the real one lacks, and can choose the wrong order."], "structure": {"cell": {"a": 7.903, "c": 3.535}, "sites": [["Sc", "3f", 0.3964, 0, 0], ["Sc", "3g", 0.7558, 0, 0.5], ["Fe", "1a", 0, 0, 0], ["Al", "2d", "1/3", "2/3", 0.5]], "relaxed_in": "r²SCAN", "before_relaxation": {"source": "a calculated one from the Open Quantum Materials Database", "space_group": "P-62m", "cell": {"a": 7.907, "c": 3.45}, "sites": [["Sc", "3f", 0.3894, 0, 0], ["Sc", "3g", 0.7562, 0, 0.5], ["Fe", "1a", 0, 0, 0], ["Al", "2d", "1/3", "2/3", 0.5]]}}, "values": {"formation_energy_eV_per_atom": -0.214, "energy_above_hull_meV_per_atom": 73, "cohesive_energy_eV_per_atom": 4.22, "band_gap_eV": 0.0, "states_at_fermi_level_per_eV_per_atom": 0.78, "unenhanced_sommerfeld_coefficient_mJ_per_K2_per_mol_of_atoms": 1.84, "density_g_per_cm3": 3.3, "volume_Å3_per_atom": 21.24, "magnetic_order": "ferrimagnetic", "kind_of_order_is_decided_in_this_method": true, "net_moment_μB_per_formula_unit": 0.78, "dimensions_of_bonding": 3, "is_polar": false, "nearest_neighbours_Å": {"Sc–Fe": 2.62, "Sc–Al": 3.0}, "neighbours": {"Sc1": "4 Al at 3.00 Å, 1 Fe at 3.13 Å and 8 Sc (4 at 3.26, 2 at 3.34 and 2 at 3.54 Å)", "Sc2": "2 Fe at 2.62 Å (85° apart), 2 Al at 3.05 Å and 10 Sc (4 at 3.26, 4 at 3.34 and 2 at 3.54 Å)", "Fe": "9 Sc (6 at 2.62 and 3 at 3.13 Å)", "Al": "9 Sc (6 at 3.00 and 3 at 3.05 Å)"}, "shortest_distances_of_other_pairs_Å": {"Fe–Fe": 3.54, "Al–Al": 3.54}, "lowest_mixture_of_other_formulas": [{"formula": "Sc3Al", "space_group": "P6_3/mmc", "share_of_atoms": 0.667, "formation_energy_eV_per_atom": -0.295, "structure_is_from": "the Materials Project"}, {"formula": "Sc2Al", "space_group": "P6_3/mmc", "share_of_atoms": 0.167, "formation_energy_eV_per_atom": -0.376, "structure_is_from": "the Materials Project"}, {"formula": "ScFe2", "space_group": "Fd-3m", "share_of_atoms": 0.167, "formation_energy_eV_per_atom": -0.164, "structure_is_from": "the Materials Project"}], "energy_above_that_mixture_meV_per_atom": 73}, "notes_on_the_results": {"notes": ["The relaxed crystal is itself among the listed phases, one from OQMD."]}, "run_times": {"relaxation_and_ground_state": ["The learned potential PET-OMat, first guess at the structure, which DFT may not use (9 atoms): 11 s on 4 vCPUs (AMD EPYC).", "r²SCAN single point, 9 runs: from 22 s (9 atoms, 250 k-points, light settings) to 2.4 min (9 atoms, 672 k-points, spin-polarised) on 4 vCPUs (Intel Xeon), summing to 12 min.", "r²SCAN single point, 11 runs (spin-polarised): from 11 s (9 atoms, 686 k-points) to 4.0 min (36 atoms, 144 k-points, light settings) on 16 vCPUs, summing to 15 min.", "r²SCAN relaxation, 2 runs (spin-polarised): 19 s (9 atoms, 275 k-points, 6 steps) and 26 s (18 atoms, 96 k-points, 5 steps) on 16 vCPUs (AMD EPYC).", "r²SCAN single point, 2 runs (9 atoms, spin-polarised, light settings): 2.0 min (250 k-points) and 2.5 min (360 k-points) on 4 vCPUs (Intel Xeon).", "r²SCAN single point with band energies (9 atoms, 672 k-points, bands at 140 k-points, spin-polarised): 79 s on 16 vCPUs (Intel Xeon).", "Together these used 5.6 vCPU-hours."]}}